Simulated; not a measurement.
{"formula": "La2Au3Zn4Al", "space_group": "P-4m2", "property": "Bader charges", "method": {"name": "r²SCAN, with Bader's analysis of the density", "program": "our DFT code", "known_error": "In our tests on over 100 crystals, our DFT code's and VASP's mean charges of an element differed by 0.01 e in the median, and by about 0.3 e at most, in perchlorates, where our DFT code's match a calculation with all the electrons."}, "notes": ["Sites are numbered by element in the order of the structure's list, and are given only where an element's atoms differ by 0.05 e or more.", "A Bader charge is not an oxidation state: in a salt it's usually smaller, and in an alloy it also counts how the atoms share the space.", "Our own script averages the atoms' charges, and gives any maximum of the density on a bond between two like atoms of a non-metal or metalloid to those atoms.", "Electrons between the atoms, as in an electride, count as an atom's unless the density has a maximum there.", "The values leave out spin–orbit coupling."], "structure": {"cell": {"a": 4.269, "c": 11.213}, "sites": [["La", "2g", 0, 0.5, 0.2494], ["Au", "1a", 0, 0, 0], ["Au", "2g", 0, 0.5, 0.6367], ["Zn", "1c", 0.5, 0.5, 0.5], ["Zn", "1d", 0, 0, 0.5], ["Zn", "2g", 0, 0.5, 0.8675], ["Al", "1b", 0.5, 0.5, 0]], "relaxed_in": "r²SCAN", "starting_structure": "a calculated one from the Alexandria database"}, "values": {"mean_charges_e": {"La": 1.63, "Au": -1.26, "Zn": -0.06, "Al": 0.77}, "charges_of_unlike_sites_e": {"Zn1": 0.24, "Zn2": 0.24, "Zn3": -0.37}, "mean_basin_volumes_Å3": {"La": 22.5, "Au": 26.3, "Zn": 16.5, "Al": 14.5}}, "ground_state": {"method": "r²SCAN", "program": "our DFT code", "energy_above_hull_meV_per_atom": 35, "magnetic_order": "none"}, "run_times": {"this_property": ["Our DFT code, r²SCAN single point with Bader charges (10 atoms, 432 k-points): 51 s on 4 vCPUs (AMD EPYC)."]}}